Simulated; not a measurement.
{"what": "Modifying a surface, as before an etch: added HF, on fluorinated α-Al₂O₃(0001), with 15.3 bridging F per nm²", "coverage": "8 HF molecules in the cell, which is 5.8 per nm², or 8/7 for each (1×1) cell of the unreconstructed face", "series": "The coverage changes, through 1, 2, 4, 6 and 8 in the cell.", "method": "Plane-wave PAW DFT in our DFT code, with a smooth cutoff centred on 570 eV, a Γ-centred 2×2 mesh, a dipole correction, and Gaussian smearing of 0.02 eV, extrapolated to zero. Slabs and gases were relaxed in r²SCAN+rVV10. RPBE, rev-vdW-DF2 and HSE06 are single points on the r²SCAN+rVV10 structures and lattice, and of those only rev-vdW-DF2 has dispersion. The cell keeps the untreated lattice, so a modified layer can be strained. Energies have no zero-point, thermal or spin–orbit terms, and none is a barrier. Each slab's energy had a search for lower electronic states, spin-polarised ones included (a lighter one in HSE06). Each gas is the lowest of a few shapes, in each functional's own lowest spin, which needn't be the measured ground state.", "starting_surface": "Al₄₂F₄₂O₄₂, over 137.0 Å². The slab was cut from the bulk crystal, with 4 Al–O₃–Al layers, of which the lowest is held. Each outer Al and its three O were replaced by three F. Its back has the same ending, which is held too.", "search": "Basin hopping with short anneals, on the learned potentials PET-MAD-XS and PET-MAD-S (1.6), which have no spin, tried 9,772 structures, with the added atoms on the surface, in its bonds and beneath it. From the lowest, 400 more were tried on another learned potential. The lowest structures at a neighbouring coverage (after a further search) were also tried here, first on a learned potential. The structure shown was missed by this coverage's own search, and found by a further search from a neighbouring coverage's lowest. The surface's own atoms could move, but none was added or lost. A structure didn't count if a molecule had come off (but for a hydride that hydrogen bonds hold), if two like added atoms had bonded, if one lay among the held atoms, or if it stood over 6 Å above the starting top. DFT calculated 24 of them and relaxed 9, with PET-MAD-S choosing the optimiser's steps. The lowest in this cell needn't be the real surface's form, nor one that it can reach.", "known_errors": "This surface's values haven't been checked against measurements. On elemental metals, r²SCAN+rVV10 overbound 14 measured adatoms by a mean 12% of their bonds (0.41 eV), and RPBE erred by 5%. Against nine measured enthalpies of reactions among main-group gases, the bare electronic energies were off by a mean 2% (0.16 eV) in r²SCAN+rVV10, 8% in RPBE, 5% in rev-vdW-DF2 and 2% in HSE06. Against four of tungsten's fluorides, which also lack spin–orbit coupling, r²SCAN+rVV10 overbound by a mean 7% (0.9 eV). Removal energies haven't been checked against measurements, and aren't etch rates. They can jump by several eV between coverages, with how well the hole heals. Of about 1,600 whose remaining atoms another calculation also reached, a fifth were over 10% lower with the rest in its lowest known form. RPBE's removal energies can be far below the others'. In one test each on Si, TiN and HfO₂, relaxing the slabs in RPBE at its own volume raised them by 1, 5 and 19% (up to 0.65 eV), which closed under a fifth of that difference. A second search, twice as hard and from another seed, ended over 0.05 eV a cell above or below the first in 3 of 78 plain overlayers, and in 33 of 76 rebuilt layers. Those 33 differed by a median 3% of the mean reaction energy (0.04 eV), and four by over 10%. On the same structures and one k-point, VASP differed from our DFT code by a mean 0.7% in both 173 reaction energies (0.01 eV) and 100 removal energies (0.03 eV). Lower structures can still have been missed. A rebuilt layer's shift of levels depends on the structure that its search ended in, which all the methods share. In 76 such layers a second search moved it by a mean 22% (0.24 eV) in r²SCAN+rVV10, and by up to 2 eV, with a change of sign. It moved 78 plain overlayers' shifts by a mean 4%, and seven of those by 0.05 to 0.5 eV.", "lowest_structure_in_r²SCAN+rVV10": "Back bonds broken in the cell: 11. Added atoms that lie beneath a neighbour, other than H on N, O or a halogen: 0. Atoms other than H, N, O, S and halogens that lie over 1.2 Å from the starting places that they best match: 3 Al (up to 2.5 Å; 3 lifted by over 1.5 Å, and at most 2.5). Still whole: 2 of the 8 HF. Formed, and still on the surface: 1 H₃O⁺.", "reaction_energies_eV (negative is downhill)": [{"reaction": "HF(g) → HF(surface, split or whole)", "mean_from_the_starting_surface": {"r²SCAN+rVV10": -0.82, "RPBE": -0.5, "rev-vdW-DF2": -0.72, "HSE06": -0.63}, "methods_on_its_sign": "they agree", "mean_from_6_to_8_in_the_cell": {"r²SCAN+rVV10": -0.85, "RPBE": -0.39, "rev-vdW-DF2": -0.75, "HSE06": -0.61}}], "taking_off_an_atom": {"about": "The energy to take one atom of the surface into the gas, alone or with ligands from within 5 Å. PET-MAD-S ranked up to 12 unlike atoms that have enough within that reach, mostly with only their own and the nearest others, and DFT relaxed what the easiest of those left behind. That had no further search, so each value is an upper bound on its reaction's energy in this cell. A lone atom was taken from a modified site. Bonds and moves are net changes, since a like atom can drop into the hole. Only these products were tried.", "from_this_surface": [{"leaves_as": "AlF₃(g)", "its_unpaired_electrons_in_r²SCAN+rVV10": 0, "energy_eV": {"r²SCAN+rVV10": 4.35, "RPBE": 2.58, "rev-vdW-DF2": 3.68, "HSE06": 3.55}, "methods_on_the_sign": "they agree", "bonds_cut": {"Al–F": 4, "F–H": 1}, "net_bonds_gained_by_the_rest": {"F–H": 1}, "its_ligands": "It had 3 of its 3 ligands already.", "atoms_tried": 3, "largest_move_of_the_rest_Å": 2.52, "with_the_rest_in_its_lowest_known_form": {"about": "Another calculation reached a lower structure of the remaining atoms, by taking AlF₃ off the surface with added HF (8 in the cell), in another structure of that surface. Getting there from this one may take several hops, which weren't calculated.", "energy_eV": {"r²SCAN+rVV10": 4.11, "RPBE": 2.4, "rev-vdW-DF2": 3.4, "HSE06": 3.22}}}, {"leaves_as": "H₂O(g)", "its_unpaired_electrons_in_r²SCAN+rVV10": 0, "energy_eV": {"r²SCAN+rVV10": 1.78, "RPBE": 1.31, "rev-vdW-DF2": 1.69, "HSE06": 1.54}, "methods_on_the_sign": "they agree", "bonds_cut": {"O–H": 1}, "net_bonds_gained_by_the_rest": {"F–H": 1, "Al–F": -1}, "its_ligands": "It had 2 of its 2 ligands already.", "atoms_tried": 1, "largest_move_of_the_rest_Å": 1.26}]}, "the_modified_layer": {"about": "All in r²SCAN+rVV10, as means over each group. For the surface's own atoms, two numbers are the values before and after the modification. Bonds are judged by distance. A back bond joins two of the starting surface's atoms, other than H and terminal groups, and counts as broken once it's 25% longer or another atom has gone into it. ICOHP (more negative for a stronger covalent bond, and not a bond energy) and the bond order ICOBI come from our DFT code's own, still provisional projection, and compare only between bonds of the same elements. Bader's charges are left out where their basins are in doubt. Löwdin's depend on the projection, and show only trends.", "added_atoms": [{"atoms": "3 F, bonded to 1 Al", "height_over_those_Å": 1.08, "Bader_charge_e": -0.84, "Löwdin_charge_e": -0.51, "F–Al": {"length_Å": 1.722, "range_Å": [1.67, 1.77], "ICOHP_eV": -6.71, "ICOBI": 0.5}}, {"atoms": "3 F, bonded to 2 Al", "height_over_those_Å": 0.93, "Bader_charge_e": -0.89, "Löwdin_charge_e": -0.47, "F–Al": {"length_Å": 1.874, "range_Å": [1.77, 2.07], "ICOHP_eV": -4.67, "ICOBI": 0.34}}, {"atoms": "2 F, bonded to 1 Al and 1 H", "height_over_those_Å": 0.51, "Bader_charge_e": -0.8, "Löwdin_charge_e": -0.39, "F–Al": {"length_Å": 1.895, "range_Å": [1.84, 1.95], "ICOHP_eV": -4.55, "ICOBI": 0.33}, "F–H": {"length_Å": 1.032, "range_Å": [0.97, 1.09], "ICOHP_eV": -7.51, "ICOBI": 0.52}}, {"atoms": "6 H, bonded to 1 O", "height_over_those_Å": 0.02, "Bader_charge_e": 0.67, "Löwdin_charge_e": 0.43, "H–O": {"length_Å": 0.992, "range_Å": [0.96, 1.05], "ICOHP_eV": -8.97, "ICOBI": 0.71}}, {"atoms": "2 H, bonded to 1 F", "height_over_those_Å": 0.02, "Bader_charge_e": 0.75, "Löwdin_charge_e": 0.48, "H–F": {"length_Å": 1.032, "range_Å": [0.97, 1.09], "ICOHP_eV": -7.51, "ICOBI": 0.52}}], "lowest_and_highest_added_atom_over_the_starting_top_Å": [-2.17, 2.5], "mean_distance_to_the_nearest_like_added_atom_Å": {"H": 2.53, "F": 2.71}, "the_surface's_atoms": [{"atoms": "2 Al, bonded to 1 F of the added atoms", "rise_Å": 0.05, "Bader_charge_e": [2.6, 2.61], "change_of_Löwdin_charge_e": 0.02, "back_bonds_an_atom": {"before": 6.0, "kept": 5.0, "broken": 1.0}, "kept_back_bonds": {"to": "O", "length_Å": [1.919, 1.903], "ICOHP_eV": [-4.61, -4.81], "ICOBI": [0.391, 0.403]}}, {"atoms": "3 lifted Al, bonded to 3 F of the added atoms", "rise_Å": 2.37, "Bader_charge_e": [2.62, 2.65], "change_of_Löwdin_charge_e": 0.12, "back_bonds_an_atom": {"before": 6.0, "kept": 3.0, "broken": 3.0}, "kept_back_bonds": {"to": "F", "length_Å": [1.816, 1.815], "ICOHP_eV": [-5.14, -5.14], "ICOBI": [0.361, 0.368]}}, {"atoms": "3 O, bonded to 1 H of the added atoms", "rise_Å": -0.03, "Bader_charge_e": [-1.72, -1.52], "change_of_Löwdin_charge_e": 0.11, "back_bonds_an_atom": {"before": 4.0, "kept": 2.7, "broken": 1.3}, "kept_back_bonds": {"to": "Al", "length_Å": [1.92, 1.919], "ICOHP_eV": [-4.51, -4.47], "ICOBI": [0.38, 0.367]}}, {"atoms": "1 lifted O, bonded to 3 H of the added atoms", "rise_Å": 4.34, "Bader_charge_e": [-1.73, -1.21], "change_of_Löwdin_charge_e": 0.32, "back_bonds_an_atom": {"before": 4.0, "kept": 0.0, "broken": 4.0}}], "broken_back_bonds_in_the_cell": 11, "held_by_hydrogen_bonds_alone": {"H₃O⁺": 1}}, "levels_eV": {"about": "The edges are the highest filled and lowest empty levels on the mesh, from the vacuum over the top face. The whole slab's are often states of its untreated back, so the upper half's take only levels with a third or more of their weight above about the starting slab's middle, and can jump by 1 eV or more as a level crosses that share. They are a thin slab's, which may be surface states, and aren't the bulk's ionisation energy or electron affinity.", "edges": {"r²SCAN+rVV10": {"before": {"whole_slab": [-9.32, -1.61], "upper_half": [-9.32, -1.61]}, "after": {"whole_slab": [-7.8, -1.21], "upper_half": [-7.8, -1.21]}}, "HSE06": {"before": {"whole_slab": [-10.19, -1.5], "upper_half": [-10.19, -1.5]}, "after": {"whole_slab": [-8.71, -1.17], "upper_half": [-8.71, -1.17]}}}, "rise_of_the_vacuum_level_over_the_held_atoms'_potential": {"r²SCAN+rVV10": -0.92, "RPBE": -0.89, "rev-vdW-DF2": -0.89, "HSE06": -0.94}}, "other_structures": {"others_that_r²SCAN+rVV10_relaxed_to_within_0.01_to_0.2_eV_a_cell": 3, "some_with_other_sites_or_bonds (which needn't be the next lowest)": [{"r²SCAN+rVV10_energy_above_this_one_eV_a_cell": 0.77, "added_atoms": "4 H bonded to 1 O; 3 F bonded to 1 H; 3 H bonded to 1 F; 2 F bonded to 1 Al and 1 H; 1 F bonded to 1 Al; 1 F bonded to 2 Al; 1 F bonded to 3 Al, with at least one of those over 0.6 Å above it; 1 H bonded to 2 F. Broken bonds of the surface's own: 8."}, {"r²SCAN+rVV10_energy_above_this_one_eV_a_cell": 1.28, "added_atoms": "4 H bonded to 1 F; 3 F bonded to 1 Al and 1 H; 3 F bonded to 1 H; 3 H bonded to 1 O; 1 F bonded to 1 Al; 1 F bonded to 2 Al; 1 H bonded to 2 F. Broken bonds of the surface's own: 8. New ones: 2."}, {"r²SCAN+rVV10_energy_above_this_one_eV_a_cell": 3.12, "added_atoms": "8 F bonded to 1 H; 8 H bonded to 1 F. Broken bonds of the surface's own: 0."}]}, "structure": {"about": "Relaxed in r²SCAN+rVV10, in Cartesian Å, and without its 29 deepest atoms.", "cell": [[12.576, 0.0, 0.0], [-6.288, 10.891, 0.0], [0.0, 0.0, 26.0]], "added": ["H -0.62 6.69 10.81", "F 10.97 0.67 10.75", "F -1.42 7.43 10.75", "F 9.40 2.81 10.73", "F -4.01 7.38 10.72", "H 9.50 3.78 10.72", "F 0.06 5.69 10.69", "H -4.82 8.50 10.63", "H 6.30 9.33 10.56", "F -2.46 5.13 10.55", "F -0.61 3.14 10.53", "H -5.06 9.89 9.73", "H -2.10 4.96 7.11", "H 10.12 2.16 6.23", "H -2.23 7.21 6.22", "F -0.52 3.19 6.14"], "others": ["O -5.31 9.42 10.58", "Al 10.81 1.95 9.69", "Al -2.77 6.76 9.69", "Al -0.73 4.62 9.54", "F -1.40 6.05 8.66", "F -1.89 3.53 8.66", "F -2.76 8.23 8.64", "F 9.51 1.26 8.63", "F 8.66 5.94 8.59", "F -0.47 1.42 8.56", "F 0.58 4.32 8.43", "F -2.33 10.76 8.35", "F -4.86 10.60 8.35", "F 2.59 1.95 8.35", "F 5.11 2.84 8.33", "F 5.27 9.75 8.33", "F 4.22 7.49 8.33", "F 2.19 9.22 8.33", "F 6.73 7.70 8.33", "F 7.63 3.01 8.32", "F 7.05 0.39 8.32", "F 1.63 6.62 8.32", "F 3.05 4.58 8.32", "F -0.31 8.99 8.31", "F 6.23 5.10 8.31", "Al 8.14 1.53 7.52", "Al -1.85 9.28 7.50", "Al 3.58 3.13 7.49", "Al 2.69 7.75 7.47", "Al 7.31 6.26 7.44", "Al 12.44 0.11 7.42", "Al 6.31 3.65 7.18", "Al 0.89 9.84 7.17", "Al 2.69 0.52 7.17", "Al 1.68 5.17 7.14", "Al 5.40 8.29 7.14", "O -3.21 9.78 6.30", "O 1.11 0.99 6.30", "O 8.39 0.11 6.29", "O 7.50 4.76 6.28", "O 3.88 1.66 6.27", "O 6.73 2.03 6.26", "O 2.19 3.58 6.26", "O 5.78 6.69 6.26", "O -0.71 10.27 6.26", "O 4.71 4.07 6.25", "O 6.56 9.45 6.25", "O 2.96 6.33 6.25", "O 3.80 8.73 6.25", "O 1.30 8.27 6.24", "O 9.19 2.50 6.24", "O -1.52 7.89 6.23", "O 8.22 7.19 6.19", "O -2.29 5.08 6.18", "O 0.26 5.66 6.18", "O 11.20 0.44 6.17", "Al 5.39 1.04 5.45", "Al -4.51 8.80 5.45", "Al 4.49 5.71 5.44", "Al 3.61 10.37 5.44", "Al 0.05 7.23 5.40", "Al 0.94 2.56 5.38", "Al 8.97 4.17 5.37", "Al -0.85 4.70 5.03", "Al 7.19 6.26 4.89", "Al 3.61 3.12 4.89", "Al 2.71 7.78 4.88", "Al 6.25 10.87 4.88", "Al 8.06 1.54 4.87", "Al -1.79 9.35 4.85", "O 10.39 3.66 4.09", "O -4.77 10.27 4.08", "O -1.11 6.31 4.08", "O 5.12 2.48 4.08", "O 6.77 0.54 4.08", "O 5.89 5.22 4.08", "O 4.27 0.08 4.08", "O 2.48 9.42 4.08", "O 2.31 2.10 4.07", "O 3.38 4.74 4.07", "O 7.87 3.18 4.07", "O 0.63 4.02 4.07", "O -3.09 8.34 4.07", "O -0.27 8.71 4.07", "O 9.59 0.93 4.07", "O 4.22 7.14 4.07", "O -0.19 1.62 4.06", "O 8.70 5.58 4.06", "O 4.97 9.87 4.04", "O 6.96 7.87 4.04", "O 1.41 6.80 4.04", "Al 10.79 2.09 3.16", "Al 1.79 5.18 3.16", "Al -2.69 6.74 3.16", "Al 6.29 3.64 3.16", "Al 2.69 0.51 3.15", "Al 0.90 9.84 3.15"]}, "run_times": ["r²SCAN+rVV10 relaxation of the starting surface in our DFT code, with other functionals' single points (126 atoms): 353 s on 16 vCPUs (AMD EPYC).", "r²SCAN+rVV10 relaxations of a gas in our DFT code, with other functionals' single points, 3 runs (2 to 4 atoms): 85 to 1,851 s each on 8 vCPUs (AMD EPYC).", "relaxations with the treatment undone, on the learned potential PET-MAD-S (1.6): 26 s on 16 vCPUs (Intel Xeon 6975P-C).", "HSE06 single points in our DFT code, from r²SCAN+rVV10's states, 2 runs (126 to 142 atoms): 35 to 87 s each on one H100.", "basin hopping on the learned potentials PET-MAD-XS and PET-MAD-S (1.6), 4 runs (142 atoms): 3,297 to 5,166 s each on 16 vCPUs (AMD EPYC, Intel Xeon).", "random changes to structures, with no calculation, 2 runs: 7 to 9 s each on 4 vCPUs (AMD EPYC).", "relaxations with a learned potential, and not DFT, 4 runs (142 atoms): 2 to 56 s each on one shared H100.", "r²SCAN+rVV10 relaxations of a coverage's candidates in our DFT code, with other functionals' single points, 2 runs (142 atoms): 1,153 to 2,221 s each on 16 vCPUs (AMD EPYC, AMD EPYC 9755).", "r²SCAN+rVV10 relaxations of the surfaces that products leave behind, in our DFT code, with other functionals' single points (138 atoms): 1,650 s on 16 vCPUs (AMD EPYC 9755)."]}